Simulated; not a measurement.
{"series": "P (in place of Cu) paired with another guest in Cu", "what_changes": "the other guest", "about": "These values are gathered from the members' own records, and the series may have further members that aren't given here. A pair of members is compared in the methods that have both. The methods disagree on it if two put it in opposite orders, each by more than any stated margin, and it's otherwise too close to tell if one is within that margin. Signs are counted likewise. A percentage is null where the mean size is within the margin. Agreement between methods doesn't show that they're right.", "quantities": [{"quantity": "the greatest binding energy among the forms calculated, positive where the two attract, in eV", "methods_and_checks": ["Plane-wave PAW DFT in VASP 6.6.1, at 0 K and with no zero-point energy, in one periodic supercell of the ideal crystal. The learned potential PET-MAD proposed starts, and r²SCAN relaxed them. PBEsol and RPBE are single points on those structures, scaled to each one's own volume, and might themselves prefer others. All three share r²SCAN's corrections for a denser k-mesh and for elastic images. Against five measured pairs of substitutional metals in Cu and Ag, r²SCAN's mean error is 0.03 eV (29%), and it missed our mark on their differences, so close members may be out of order. It binds six measured pairs with interstitial guests in Nb and Ta 8 to 80% too weakly, which met our mark for two interstitials, and missed it for an interstitial with a substitutional guest. Compounds haven't been checked. In three tests in Al and Cu, a larger cell moved r²SCAN's values by 0.001 to 0.08 eV (2 to 60%)."], "members": [{"member": "Ag (in place of Cu)", "note": "r²SCAN's are 3.61 Å apart.", "r²SCAN": 0.007, "PBEsol": 0.003, "RPBE": 0.003}, {"member": "Al (in place of Cu)", "note": "r²SCAN's are 4.40 Å apart. Its own record lists doubts.", "r²SCAN": -0.004, "PBEsol": -0.007, "RPBE": 0.013}, {"member": "B (between the sites)", "note": "r²SCAN's are 1.86 Å apart. Its own record lists doubts.", "r²SCAN": 0.435, "PBEsol": 0.403, "RPBE": 0.48}, {"member": "C (between the sites)", "note": "r²SCAN's are 1.75 Å apart. Its own record lists doubts.", "r²SCAN": 0.304, "PBEsol": 0.271, "RPBE": 0.334}, {"member": "Cl (in place of Cu)", "note": "r²SCAN's are 3.09 Å apart. Its own record lists doubts.", "r²SCAN": 0.219, "PBEsol": 0.162, "RPBE": 0.185}, {"member": "Co (in place of Cu)", "note": "r²SCAN's are 4.38 Å apart. Its own record lists doubts.", "r²SCAN": 0.009, "PBEsol": 0.233, "RPBE": 0.166}, {"member": "F (in place of Cu)", "note": "r²SCAN's are 3.05 Å apart. Its own record lists doubts.", "r²SCAN": 0.313, "PBEsol": 0.269, "RPBE": 0.248}, {"member": "H (between the sites)", "note": "r²SCAN's are 3.16 Å apart.", "r²SCAN": -0.013, "PBEsol": -0.018, "RPBE": 0.005}, {"member": "Mg (in place of Cu)", "note": "r²SCAN's are 2.67 Å apart. Its own record lists doubts.", "r²SCAN": 0.055, "PBEsol": 0.032, "RPBE": 0.064}, {"member": "Mn (in place of Cu)", "note": "r²SCAN's are 2.56 Å apart.", "r²SCAN": 0.073, "PBEsol": 0.115, "RPBE": 0.104}, {"member": "Mo (in place of Cu)", "note": "r²SCAN's are 2.43 Å apart.", "r²SCAN": 0.437, "PBEsol": 0.434, "RPBE": 0.466}, {"member": "N (between the sites)", "note": "r²SCAN's are 1.67 Å apart. Its own record lists doubts.", "r²SCAN": 0.471, "PBEsol": 0.448, "RPBE": 0.513}, {"member": "Ni (in place of Cu)", "note": "r²SCAN's are 2.29 Å apart. Its own record lists doubts.", "r²SCAN": 0.152, "PBEsol": 0.147, "RPBE": 0.133}, {"member": "O (between the sites)", "note": "r²SCAN's are 1.64 Å apart. Its own record lists doubts.", "r²SCAN": 0.465, "PBEsol": 0.505, "RPBE": 0.555}, {"member": "P (in place of Cu)", "note": "r²SCAN's are 3.71 Å apart. Its own record lists doubts.", "r²SCAN": 0.026, "PBEsol": 0.004, "RPBE": 0.04}, {"member": "Ru (in place of Cu)", "note": "r²SCAN's are 2.33 Å apart.", "r²SCAN": 0.374, "PBEsol": 0.374, "RPBE": 0.379}, {"member": "S (in place of Cu)", "note": "r²SCAN's are 3.14 Å apart. Its own record lists doubts.", "r²SCAN": 0.14, "PBEsol": 0.092, "RPBE": 0.161}, {"member": "Si (in place of Cu)", "note": "r²SCAN's are 3.70 Å apart. Its own record lists doubts.", "r²SCAN": -0.014, "PBEsol": -0.019, "RPBE": 0.022}, {"member": "Ta (in place of Cu)", "note": "r²SCAN's are 2.52 Å apart.", "r²SCAN": 0.324, "PBEsol": 0.296, "RPBE": 0.356}, {"member": "Ti (in place of Cu)", "note": "r²SCAN's are 2.52 Å apart.", "r²SCAN": 0.303, "PBEsol": 0.27, "RPBE": 0.32}, {"member": "W (in place of Cu)", "note": "r²SCAN's are 2.44 Å apart.", "r²SCAN": 0.377, "PBEsol": 0.369, "RPBE": 0.412}], "agreement": {"margin": 0.02, "all methods": {"on_each_member's_sign": {"agree": 15, "disagree": 0, "too_close_to_tell": 6}, "on_each_pair's_order": {"agree": 180, "disagree": 7, "too_close_to_tell": 23}}, "PBEsol against r²SCAN": {"on_each_member's_sign": {"agree": 15, "disagree": 0, "too_close_to_tell": 6}, "on_each_pair's_order": {"agree": 182, "disagree": 6, "too_close_to_tell": 22}, "mean_difference": -0.00333, "mean_absolute_difference_as_percent_of_the_mean_size": 15.1, "mean_absolute_difference_in_changes_between_members_as_percent_of_their_mean_size": 23.1}, "RPBE against r²SCAN": {"on_each_member's_sign": {"agree": 16, "disagree": 0, "too_close_to_tell": 5}, "on_each_pair's_order": {"agree": 184, "disagree": 3, "too_close_to_tell": 23}, "mean_difference": 0.0241, "mean_absolute_difference_as_percent_of_the_mean_size": 16.6, "mean_absolute_difference_in_changes_between_members_as_percent_of_their_mean_size": 21.2}}}, {"quantity": "the binding energy of the closest form calculated (r²SCAN's lowest of any within 0.15 Å of the least distance), positive where the two attract, in eV", "methods_and_checks": ["Plane-wave PAW DFT in VASP 6.6.1, at 0 K and with no zero-point energy, in one periodic supercell of the ideal crystal. The learned potential PET-MAD proposed starts, and r²SCAN relaxed them. PBEsol and RPBE are single points on those structures, scaled to each one's own volume, and might themselves prefer others. All three share r²SCAN's corrections for a denser k-mesh and for elastic images. Against five measured pairs of substitutional metals in Cu and Ag, r²SCAN's mean error is 0.03 eV (29%), and it missed our mark on their differences, so close members may be out of order. It binds six measured pairs with interstitial guests in Nb and Ta 8 to 80% too weakly, which met our mark for two interstitials, and missed it for an interstitial with a substitutional guest. Compounds haven't been checked. In three tests in Al and Cu, a larger cell moved r²SCAN's values by 0.001 to 0.08 eV (2 to 60%)."], "members": [{"member": "Ag (in place of Cu)", "note": "r²SCAN's are 2.68 Å apart.", "r²SCAN": -0.074, "PBEsol": -0.077, "RPBE": -0.053}, {"member": "Al (in place of Cu)", "note": "r²SCAN's are 2.71 Å apart. Its own record lists doubts.", "r²SCAN": -0.132, "PBEsol": -0.12, "RPBE": -0.065}, {"member": "B (between the sites)", "note": "r²SCAN's are 1.86 Å apart. Its own record lists doubts.", "r²SCAN": 0.435, "PBEsol": 0.403, "RPBE": 0.48}, {"member": "C (between the sites)", "note": "r²SCAN's are 1.75 Å apart. Its own record lists doubts.", "r²SCAN": 0.304, "PBEsol": 0.271, "RPBE": 0.334}, {"member": "Cl (in place of Cu)", "note": "r²SCAN's are 3.09 Å apart. Its own record lists doubts.", "r²SCAN": 0.219, "PBEsol": 0.162, "RPBE": 0.185}, {"member": "Co (in place of Cu)", "note": "r²SCAN's are 2.44 Å apart. Its own record lists doubts.", "r²SCAN": -0.004, "PBEsol": 0.233, "RPBE": 0.166}, {"member": "F (in place of Cu)", "note": "r²SCAN's are 3.05 Å apart. Its own record lists doubts.", "r²SCAN": 0.313, "PBEsol": 0.269, "RPBE": 0.248}, {"member": "H (between the sites)", "note": "r²SCAN's are 2.39 Å apart.", "r²SCAN": -0.303, "PBEsol": -0.302, "RPBE": -0.196}, {"member": "Mg (in place of Cu)", "note": "r²SCAN's are 2.67 Å apart. Its own record lists doubts.", "r²SCAN": 0.055, "PBEsol": 0.032, "RPBE": 0.064}, {"member": "Mn (in place of Cu)", "note": "r²SCAN's are 2.56 Å apart.", "r²SCAN": 0.073, "PBEsol": 0.115, "RPBE": 0.104}, {"member": "Mo (in place of Cu)", "note": "r²SCAN's are 2.43 Å apart.", "r²SCAN": 0.437, "PBEsol": 0.434, "RPBE": 0.466}, {"member": "N (between the sites)", "note": "r²SCAN's are 1.67 Å apart. Its own record lists doubts.", "r²SCAN": 0.471, "PBEsol": 0.448, "RPBE": 0.513}, {"member": "Ni (in place of Cu)", "note": "r²SCAN's are 2.29 Å apart. Its own record lists doubts.", "r²SCAN": 0.152, "PBEsol": 0.147, "RPBE": 0.133}, {"member": "O (between the sites)", "note": "r²SCAN's are 1.64 Å apart. Its own record lists doubts.", "r²SCAN": 0.465, "PBEsol": 0.505, "RPBE": 0.555}, {"member": "P (in place of Cu)", "note": "r²SCAN's are 3.11 Å apart. Its own record lists doubts.", "r²SCAN": -0.092, "PBEsol": -0.111, "RPBE": 0.0}, {"member": "Ru (in place of Cu)", "note": "r²SCAN's are 2.33 Å apart.", "r²SCAN": 0.374, "PBEsol": 0.374, "RPBE": 0.379}, {"member": "S (in place of Cu)", "note": "r²SCAN's are 3.14 Å apart. Its own record lists doubts.", "r²SCAN": 0.14, "PBEsol": 0.092, "RPBE": 0.161}, {"member": "Si (in place of Cu)", "note": "r²SCAN's are 2.89 Å apart. Its own record lists doubts.", "r²SCAN": -0.236, "PBEsol": -0.207, "RPBE": -0.117}, {"member": "Ta (in place of Cu)", "note": "r²SCAN's are 2.52 Å apart.", "r²SCAN": 0.324, "PBEsol": 0.296, "RPBE": 0.356}, {"member": "Ti (in place of Cu)", "note": "r²SCAN's are 2.52 Å apart.", "r²SCAN": 0.303, "PBEsol": 0.27, "RPBE": 0.32}, {"member": "W (in place of Cu)", "note": "r²SCAN's are 2.44 Å apart.", "r²SCAN": 0.377, "PBEsol": 0.369, "RPBE": 0.412}], "agreement": {"margin": 0.02, "all methods": {"on_each_member's_sign": {"agree": 19, "disagree": 0, "too_close_to_tell": 2}, "on_each_pair's_order": {"agree": 189, "disagree": 8, "too_close_to_tell": 13}}, "PBEsol against r²SCAN": {"on_each_member's_sign": {"agree": 20, "disagree": 0, "too_close_to_tell": 1}, "on_each_pair's_order": {"agree": 190, "disagree": 6, "too_close_to_tell": 14}, "mean_difference": 9.52e-05, "mean_absolute_difference_as_percent_of_the_mean_size": 13.6, "mean_absolute_difference_in_changes_between_members_as_percent_of_their_mean_size": 18.9}, "RPBE against r²SCAN": {"on_each_member's_sign": {"agree": 19, "disagree": 0, "too_close_to_tell": 2}, "on_each_pair's_order": {"agree": 193, "disagree": 3, "too_close_to_tell": 14}, "mean_difference": 0.0402, "mean_absolute_difference_as_percent_of_the_mean_size": 20.4, "mean_absolute_difference_in_changes_between_members_as_percent_of_their_mean_size": 21.4}}}]}